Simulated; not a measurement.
{"formula": "IrAl", "space_group": "Pm-3m", "property": "a calculation that gave no result", "of": {"calculation": "a search for hops in a learned potential", "settings": {"ion": "Al", "by": "vacancy"}}, "method": {"name": "a search for hops in a learned potential, for the crystal as relaxed in r²SCAN", "program": "UPET 0.3.1, and the DFT code"}, "structure": {"cell": {"a": 2.993}, "sites": [["Ir", "1a", 0, 0, 0], ["Al", "1b", 0.5, 0.5, 0.5]], "relaxed_in": "r²SCAN", "starting_structure": "a calculated one from the Materials Project"}, "ground_state": {"method": "r²SCAN", "program": "dft", "energy_above_hull_meV_per_atom": 0, "magnetic_order": "none"}, "notes_on_the_results": {"notes": ["No barrier is given for Al by vacancies, since the lowest path that was found between Al's own sites needs a hop of 2.99 Å, while Ir's lie 2.59 Å from them, so that a cycle of jumps through those, which isn't tried, may be lower. So DFT had no sound path to calculate. The search ran in the learned potential PET-MAD, in a supercell of 54 atoms that repeats every 9.0 Å, with the crystal's lattice held. The vacancy and its saddles were then relaxed again in a cell of 216 atoms (15.6 Å), whose energies are given. Energies are counted from the vacancy's lowest form. The lowest hop is one of 2.99 Å along ⟨100⟩, with its saddle at 2.59 eV. Of 2 candidate hops, 1 was followed to a saddle. As the potential relaxes them, without DFT, the hops that it followed to a saddle cross the crystal in all three directions at 2.59 eV, which fails a check and may be far off. That figure doesn't count as a value. Every barrier, place, length and energy here, but the perfect crystal's, comes from structures that the learned potential relaxed and DFT didn't. Within one search, any second potential only recalculates the energies, with no atom moved, and its figures aren't given here."]}, "run_times": {"this_calculation": ["The learned potential PET-MAD, relaxations and nudged elastic bands for a vacancy's hops (53 atoms, at least 1 path, minima and saddles relaxed again with 215 atoms): 55 s on 16 vCPUs (Intel Xeon)."]}}